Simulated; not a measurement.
{"property": "core-level binding energies and their shifts (XPS)", "surface": "β-Si₃N₄(0001) with 6.0 NH₂ and 6.0 NH per nm²", "species": "What this step leaves on the surface.", "step": "Co-reactant's ligand exchange, on β-Si₃N₄(0001) with 6.0 NH₂ and 6.0 NH per nm²: first SiH₂I₂ binds at N–H and loses I as HI; and in this step NH₃ replaces the grafted group's I with NH₂, releasing HI", "equation": "N–SiH₂I* + NH₃ → N–SiH₂(NH₂)* + HI", "notation": "A star marks what is bound to the surface. The atoms before a grafted atom count the surface's hydrogens that its ligands have taken, and it may be bonded to more.", "molecules": ["SiH₂I₂, diiodosilane", "NH₃, ammonia", "HI, hydrogen iodide"], "structure_from": "r²SCAN+rVV10 in our DFT code relaxed it, after a search with a learned potential. In that functional the step's energy is +0.50 eV, where a negative one is downhill. That doesn't show that the step occurs, and the product may have lower forms.", "series": ["Core levels after a step on several surfaces: first SiH₂I₂ binds at X–H and loses I as HI; and in this step NH₃ replaces the grafted group's I with NH₂, releasing HI, changing the surface", "Core levels after a step on β-Si₃N₄(0001) with 6.0 NH₂ and 6.0 NH per nm²: first SiH₂L₂ binds at N–H and loses L as HL; and in this step NH₃ replaces the grafted group's L with NH₂, releasing HL, changing the ligand L", "Core levels after a step on β-Si₃N₄(0001) with 6.0 NH₂ and 6.0 NH per nm²: first a precursor of Si binds at N–H and loses I as HI; and in this step NH₃ replaces the grafted group's I with NH₂, releasing HI, changing the rest of the precursor", "Core levels after a step on β-Si₃N₄(0001) with 6.0 NH₂ and 6.0 NH per nm²: first SiH₂I₂ binds at N–H and loses I as HI; and in this step HY replaces the grafted group's I with Y, releasing HI, changing the molecule HY"], "slab": "The slab was cut from the bulk crystal, with five atomic planes. Its lowest layers are held at the bulk's places, and their cut bonds are capped with H. Its top was annealed with the learned potential PET-MAD-S 1.6, and r²SCAN+rVV10 then chose among several forms. Here its cell has 46 Si, 70 N and 48 H in all, on 1.50 nm², which makes 0.67 of the added species per nm². The crystal's own narrow channels run straight through the slab, to its held back.", "definition": "A binding energy is the energy that takes one electron out of that atom's core shell, with the other electrons relaxed and the nuclei held, as in the main line of an X-ray photoelectron spectrum (XPS). It counts from the clean face's vacuum level, with the substrate's own lines held where they are on the clean face, as spectra are aligned in practice. A measured spectrum counts from the sample's Fermi level, and so lies several eV lower, so it's the distances between the lines here, the substrate's included, that compare with one. A shift is this line less the other, so that a positive one is a higher binding energy. Its initial-state part is the change in the depth of the shell's Kohn–Sham level without a hole, and its final-state part is the rest, which is negative where the hole is better screened. Satellites, multiplets and vibrations are left out.", "method": "Plane-wave PAW DFT in VASP 6.6.1, in r²SCAN, HSE06 and PBEsol, all on that one structure, with a cutoff of 450 eV, real-space projectors, Gaussian smearing of 0.05 eV, the Γ point, and the Coulomb kernel cut off across the vacuum. The PAW files are Si_GW, N_GW and H. Each energy is the difference of two self-consistent total energies, with and without the hole (ΔSCF). The hole is spherical and has no spin, and the rest of the core is frozen. The runs have no spin. The electron leaves the slab. Our own classical correction turns the thin slab, with a hole in every cell, into a thick solid with one hole. It treats the hole as a charge in a layered dielectric (after Komsa and Pasquarello, Phys. Rev. Lett. 110, 095505, 2013), whose permittivity is the slab's own answer to a field in r²SCAN. With a hole the bands' fillings are held, with few or no empty bands, so VASP's warnings of too few bands and of their order are expected. The energy is minimised until a step gains under 3 meV, or for at most 16 steps (twice, if those still gain over 30), in PBEsol from the ground state's orbitals, and then in each other functional from the last one's. That aims at the state which grows out of the ground state, though where the hole pulls an empty level down, electrons can drift into it. Charges are Bader's, from critic2, and count the hole's own. They're only a rough guide to a shift, since a hole makes its atom's basin swell, and the border between two atoms of one element moves easily. So a species' gain of Bader electrons overstates what the hole draws from the slab, most of all where its atom is bonded to the surface. A bond here is a distance within about 0.4 Å of the sum of two covalent radii. For H that is 0.3 Å, so a line's fragment may be named without an H that bridges to the surface.", "scale": "The calculation gives only differences, so each functional is made to match one measured line of each element, which no shift depends on: Si 2p3/2 at 107.1 eV in SiH4 gas (our estimate from the 107.3 eV that Ozaki et al., 2016 give for Si 2p, which we take for the doublet's centre); N 1s at 405.52 eV in NH3 gas (as given by Jana and Herbert, 2023).", "known_errors": "Our lab check was on OH, water and small molecules on oxides, half of them on TiO₂. r²SCAN missed 14 measured shifts between two lines of one element in one sample by 0.30 eV on average, or 11% of their mean size (HSE06 by 0.31 eV and PBEsol by 0.29 eV), and by 1.1 at most, and had the right sign in 14 of the 14 of 0.2 eV or more. It missed 4 distances between lines of unlike elements by 0.34 eV on average, or 0.16% (HSE06 by 0.26 eV and PBEsol by 0.53 eV), and by 0.5 at most. That met our own marks. It had no case like this one, with such a species on this sort of substrate, so these values' errors may be larger. On the molecules by which we chose the PAW files, r²SCAN's shifts differed on average from those of all-electron PySCF, whose whole core relaxes, by 0.18 eV for Si (7%; 6 molecules; 0.11 eV in the final-state part alone) and 0.04 eV for N (1%; 8 molecules; 0.02 eV in the final-state part alone). In tests on a few insulators and semiconductors, a line moved by 0.03 eV on average and 0.16 at most with the holes twice as far apart, at the same coverage (21 holes, in PBEsol); by 0.03 eV on average and 0.10 at most with a thicker slab (9 holes, in PBEsol); by 0.01 eV on average and 0.08 at most with a finer k-mesh (15 holes, in PBEsol); by 0.03 eV on average and 0.13 at most with a cutoff of 600 eV and exact projectors (9 holes, in r²SCAN). Between our thin slabs of one compound, the distance of the substrate's own lines from each other varies by up to about 0.4 eV (0.7 in SrTiO₃). No shift of a surface species from a free molecule was checked against measurements, and such a one also has the error of the face's vacuum level. The lines are for this coverage, and include the field of the species in the other cells. In three PBEsol tests outside metals, a quarter of the coverage moved a line by 0.14 to 0.37 eV, or 14 to 27% of the species' change to the vacuum level. A line also depends on its structure: bonds 0.02 Å shorter moved one molecule's Hf 4f by 0.22 eV.", "substrate": {"about": "Its own lines are of a hole on one atom near the clean slab's middle, which is only 4 Å under its outermost atoms, moved by their initial-state shifts to the mean of that element's atoms there.", "binding_energy_eV": {"Si 2p3/2": {"r²SCAN": 104.67, "HSE06": 104.68, "PBEsol": 104.55}, "N 1s": {"r²SCAN": 400.42, "HSE06": 400.44, "PBEsol": 400.55}}, "standard_deviation_of_those_atoms'_levels_in_r²SCAN_eV": {"Si": 0.05, "N": 0.1}, "electronic_permittivity_in_the_slab's_middle_in_r²SCAN": 4.1, "change_of_the_vacuum_level_from_the_clean_face's_in_r²SCAN_eV": 0.05}, "lines": [{"line": "Si 2p3/2", "atom": "Si1", "which_is": "Si in H4NSi, bonded to 2 H and N, and to N of the surface", "atoms_like_it_with_itself": 1, "bond_lengths_ang": {"H": [1.49, 1.49], "N": [1.73], "surface N": [1.7]}, "height_over_the_clean_face's_outermost_heavy_atom_ang": 1.6, "binding_energy_eV": {"r²SCAN": 105.39, "HSE06": 105.41, "PBEsol": 105.29}, "shifts": [{"from": "the substrate's own line", "eV": {"r²SCAN": 0.72, "HSE06": 0.73, "PBEsol": 0.74}, "initial-state_part_in_r²SCAN_eV": 0.08, "final-state_part_in_r²SCAN_eV": 0.64}, {"from": "free SiH2I2's Si bonded to 2 H and 2 I", "eV": {"r²SCAN": -2.64, "HSE06": -2.66, "PBEsol": -2.68}, "initial-state_part_in_r²SCAN_eV": -2.32, "final-state_part_in_r²SCAN_eV": -0.32}], "in_r²SCAN": {"bader_charge_without_and_with_the_hole_e": [2.88, 2.47], "species'_gain_of_bader_electrons_with_the_hole": 0.35, "correction_for_the_hole's_images_already_included_eV": 2.32}}, {"line": "N 1s", "atom": "N2", "which_is": "N in H4NSi, bonded to 2 H and Si", "atoms_like_it_with_itself": 1, "bond_lengths_ang": {"H": [1.01, 1.01], "Si": [1.73]}, "hydrogen_bonds": ["accepted from N, 2.28 Å from the H"], "height_over_the_clean_face's_outermost_heavy_atom_ang": 2.2, "binding_energy_eV": {"r²SCAN": 403.24, "HSE06": 403.24, "PBEsol": 403.24}, "shifts": [{"from": "the substrate's own line", "eV": {"r²SCAN": 2.82, "HSE06": 2.8, "PBEsol": 2.69}, "initial-state_part_in_r²SCAN_eV": 1.44, "final-state_part_in_r²SCAN_eV": 1.38}, {"from": "free NH3's N bonded to 3 H", "eV": {"r²SCAN": -2.28, "HSE06": -2.28, "PBEsol": -2.28}, "initial-state_part_in_r²SCAN_eV": -0.27, "final-state_part_in_r²SCAN_eV": -2.01}], "in_r²SCAN": {"bader_charge_without_and_with_the_hole_e": [-1.6, -1.39], "species'_gain_of_bader_electrons_with_the_hole": 0.14, "correction_for_the_hole's_images_already_included_eV": 2.42}}, {"line": "N 1s", "atom": "N3", "which_is": "surface N bonded to H and Si, and to Si of the species", "atoms_like_it_with_itself": 1, "bond_lengths_ang": {"H": [1.02], "Si": [1.73], "species Si": [1.7]}, "hydrogen_bonds": ["donated to N, 1.98 Å from the H"], "height_over_the_clean_face's_outermost_heavy_atom_ang": 0.0, "binding_energy_eV": {"r²SCAN": 401.48, "HSE06": 401.49, "PBEsol": 401.56}, "shifts": [{"from": "the substrate's own line", "eV": {"r²SCAN": 1.06, "HSE06": 1.05, "PBEsol": 1.01}, "initial-state_part_in_r²SCAN_eV": 0.56, "final-state_part_in_r²SCAN_eV": 0.5}], "in_r²SCAN": {"bader_charge_without_and_with_the_hole_e": [-2.03, -1.6], "correction_for_the_hole's_images_already_included_eV": 2.13}}], "agreement_of_the_functionals": {"shifts_whose_sign_they_agree_on": 5, "shifts_whose_sign_they_disagree_on": 0, "their_mean_span": "0.05 eV, or 3% of the shifts' mean size"}, "clean_face's_top_atoms'_binding_energies_in_r²SCAN_eV": ["N bonded to 2 H and Si, 0.0 Å deep: 402.16", "Si bonded to 4 N, 1.4 Å deep: 104.83", "N bonded to H and 2 Si, 1.5 Å deep: 400.95", "N bonded to 3 Si, 1.2 Å deep: 400.59", "Si bonded to 4 N, 2.9 Å deep: 104.71", "N bonded to 3 Si, 2.9 Å deep: 400.64"], "structure": {"about": "In Å, with z along the outward normal. The atoms with lines are numbered, and the rest of the species and the slab's nearest atoms follow.", "cell_ang": [[13.158, 0.0, 0.0], [-6.579, 11.395, 0.0], [0.0, 0.0, 22.0]], "atoms": ["Si1 0.00 0.00 0.00", "N2 -1.17 1.12 0.62", "N3 -0.36 -0.48 -1.59", "H 0.12 -1.26 0.78", "H 1.29 0.74 0.15", "H -2.14 0.83 0.66", "H -0.93 1.62 1.46", "H -0.49 -1.48 -1.74", "Si -0.80 0.41 -3.01", "H -1.76 2.82 -0.78", "H 1.56 2.82 -0.76", "H 1.88 0.02 -2.38", "N -0.13 1.99 -2.84", "N -2.49 0.63 -3.09", "N -0.14 -2.89 -3.08", "H 0.65 -3.00 -2.44", "N -0.38 -0.43 -4.46", "H -3.57 -0.49 -1.49", "H 3.76 0.26 -1.44", "N 2.00 3.14 -1.61", "H -2.83 1.31 -2.42", "N 2.24 0.65 -3.09", "N -2.17 3.27 -1.59", "Si 0.34 -2.00 -4.47", "Si 1.57 2.23 -3.00", "H 2.98 3.34 -1.46"]}, "run_times": ["the ground state of a slab in VASP, in PBEsol and then r²SCAN and then HSE06, with its answer to a field (164 atoms): 2,037 s on 16 vCPUs (AMD EPYC).", "a core hole of a slab in VASP, in PBEsol and then r²SCAN and then HSE06, 3 runs (164 atoms): 894 to 1,078 s each on 16 vCPUs (AMD EPYC)."]}